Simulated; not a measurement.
{"material": "amorphous Si₅₇B₂₅P₁₈ oxide", "family": "silicate glasses and oxynitrides", "design": {"base": "Si", "second": "P", "second_percent": 18, "third": "B", "third_percent": 25, "fourth": null, "fourth_percent": 0, "nitrogen": 0}, "nominal_atomic_percent": {"B": 8.43, "O": 66.27, "P": 6.07, "Si": 19.22}, "method": "One cell of this glass, which learned potentials quenched from the melt and DFT then relaxed. One cell's values scatter about the glass's. Springs kept the hot anions from pairing. So fast a quench leaves more disorder than a real glass has, and the composition may really crystallise or unmix. VASP then calculated the cells in r²SCAN+rVV10 at one k-point, without spin. A cell counts as relaxed if no force is over 0.15 eV/Å. A learned potential proposes how the ions follow a strain or a field, and directions in which it slides are pinned. That can leave one cell's modulus a fifth too high. The moduli are Voigt's averages, an upper bound. Neighbours are counted within 1.32 times the cation's usual distance to its three nearest anions, and their means are over the cations. The mean bond length averages each kind of bond's median. The formation energy is from the elements' crystals and molecules, whose runs had their own cutoff and k-meshes, with no correction. The electrons' responses are plain r²SCAN's. The spectrum is of independent electrons on a finer mesh, with the empty bands raised by HSE06's shift. Tauc's line is fitted where α is 30,000 to 200,000 per cm, and no gap is given where it ends well below the cells' lowest transitions. The index is at 633 nm, from ε∞ in a finite field, with that spectrum's dispersion.", "check_against_measurements": {"summary": "Against measurements on dense films and bulk glasses of oxides and oxynitrides, this method's mean error, and its root-mean-square error in a change, were: density 1% low and 5% (45 cases); Young's modulus 18% low and 21% (29 cases); index 1% high and 3% (34 cases); dielectric constant κ 3% low and 37% (76 cases); Tauc gap 13% low and 23% (31 cases, and 1 with no value). Over amorphous materials of all sorts, they were 1% high and 2% for 50 bond lengths, and 1% high and 13% for 53 coordination numbers. No formation energy or thermal conductivity was compared.", "properties": {"density": {"bar": "met", "least_change_taken_as_resolved": "12%"}, "Young's modulus": {"bar": "missed, with an error in a change of 21% (23% among films), against a bar of 11% and 64% for predicting no change", "least_change_taken_as_resolved": "26%"}, "refractive index": {"bar": "missed, with an error in a change of 4.1% among films, against a bar of 3.5% and 19% for predicting no change", "least_change_taken_as_resolved": "7%"}, "dielectric constant κ": {"bar": "missed, with an error in a change of 37% (45% among films), against a bar of 15% and 90% for predicting no change", "least_change_taken_as_resolved": "57%"}, "Tauc gap": {"bar": "missed, with an error in a change of 23%, against a bar of 9% and 39% for predicting no change", "least_change_taken_as_resolved": "26%"}, "mean bond length": {"bar": "missed, with an error in a change of 2.7% among films, against a bar of 2% and 22% for predicting no change", "least_change_taken_as_resolved": "4%"}, "mean coordination number": {"bar": "missed, with an error in a change of 13% (15% among films), against a bar of 10% and 69% for predicting no change", "least_change_taken_as_resolved": "17%"}}}, "atoms_in_the_cell": {"B": 8, "O": 65, "P": 6, "Si": 19}, "density_g_per_cm3": 2.262, "youngs_modulus_gpa": 47.921, "mean_coordination": 3.788, "mean_bond_length_angstrom": 1.556, "formation_energy_ev_per_atom": -2.723, "bulk_modulus_gpa": 23.926, "shear_modulus_gpa": 20.546, "failures": [], "structure_from_the_learned_potential": {"cubic_cell_side_angstrom": 11.065, "positions_angstrom": {"B": [[8.581, 8.21, 5.71], [8.351, 7.35, 1.048], [5.313, 10.338, 7.932], [7.467, 0.524, 3.407], [4.485, 6.291, 10.533], [10.075, 2.576, 1.306], [6.08, 2.596, 2.848], [0.411, 9.3, 1.814]], "O": [[5.495, 7.154, 10.241], [10.739, 0.762, 10.005], [6.596, 4.258, 8.749], [10.896, 6.131, 1.904], [10.629, 4.833, 5.999], [9.438, 5.021, 3.79], [4.321, 2.571, 0.106], [9.25, 10.396, 0.285], [7.312, 8.67, 5.49], [7.221, 5.101, 10.984], [5.733, 6.271, 1.973], [4.294, 0.148, 8.116], [1.805, 4.67, 9.236], [4.044, 4.891, 8.306], [5.17, 9.11, 8.532], [3.977, 5.15, 3.639], [8.384, 6.274, 1.856], [1.338, 6.66, 5.639], [0.202, 2.125, 1.797], [8.927, 6.896, 5.619], [1.733, 1.111, 3.711], [0.19, 2.261, 7.947], [1.3, 8.34, 1.412], [7.573, 8.223, 9.064], [10.445, 10.884, 7.752], [4.648, 5.131, 0.096], [3.214, 6.714, 10.155], [9.515, 9.147, 6.011], [8.41, 5.905, 8.936], [6.405, 10.608, 7.16], [1.773, 6.939, 8.235], [5.497, 4.271, 6.371], [7.994, 4.408, 5.814], [7.791, 8.526, 1.44], [0.32, 10.776, 5.281], [0.751, 10.6, 1.822], [3.102, 2.45, 8.125], [7.041, 1.529, 2.658], [2.69, 1.137, 1.32], [9.66, 3.853, 1.495], [5.036, 9.84, 5.16], [8.873, 3.573, 9.725], [10.21, 8.92, 2.164], [3.374, 8.083, 6.297], [8.185, 0.73, 9.536], [0.872, 6.491, 10.619], [6.304, 5.836, 4.468], [6.188, 3.12, 4.182], [6.307, 3.664, 1.869], [9.215, 1.755, 0.619], [1.671, 0.318, 8.617], [9.038, 7.295, 10.894], [1.443, 4.612, 4.009], [2.638, 0.681, 6.16], [4.696, 2.012, 2.608], [8.387, 10.7, 2.858], [5.894, 6.622, 7.725], [2.594, 9.715, 4.393], [2.08, 4.32, 6.583], [0.98, 8.965, 6.946], [10.038, 7.818, 8.629], [4.398, 7.706, 3.834], [2.354, 5.98, 1.814], [2.762, 3.45, 1.983], [7.134, 0.258, 4.721]], "P": [[7.833, 4.572, 9.649], [9.213, 0.688, 10.553], [0.204, 0.916, 8.514], [1.915, 6.173, 9.544], [8.857, 7.368, 9.345], [3.754, 2.306, 1.421]], "Si": [[2.738, 3.98, 8.002], [1.876, 7.676, 6.752], [1.096, 6.757, 1.205], [1.094, 5.053, 5.539], [2.943, 0.9, 7.734], [6.001, 4.946, 1.028], [1.307, 0.999, 2.158], [8.858, 9.725, 1.716], [9.228, 5.33, 5.35], [5.551, 5.03, 7.763], [9.592, 5.266, 2.239], [1.861, 0.034, 4.898], [5.124, 6.297, 3.473], [6.559, 10.127, 5.619], [10.811, 9.901, 6.506], [2.615, 4.773, 2.887], [6.515, 4.341, 5.114], [6.009, 7.793, 8.843], [3.857, 8.806, 4.892]]}}, "structure_relaxed_by_dft": {"cubic_cell_side_angstrom": 11.066, "positions_angstrom": {"B": [[8.542, 8.173, 5.918], [8.281, 7.398, 1.041], [5.16, 10.321, 8.023], [7.404, 0.495, 3.505], [4.692, 6.281, 10.432], [9.962, 2.631, 1.579], [5.97, 2.512, 2.757], [0.303, 9.296, 1.868]], "O": [[5.746, 7.118, 10.217], [10.524, 0.827, 9.991], [6.753, 4.22, 8.802], [10.86, 5.955, 1.419], [10.648, 4.881, 6.02], [9.869, 5.829, 3.815], [4.138, 2.508, 0.006], [9.112, 10.558, 0.398], [7.326, 8.8, 5.862], [7.361, 5.023, 11.033], [5.721, 6.146, 1.926], [4.06, 11.038, 8.377], [1.983, 4.717, 9.221], [4.207, 4.731, 8.153], [5.222, 9.024, 8.479], [3.933, 5.152, 3.632], [8.364, 6.333, 1.864], [1.406, 6.666, 5.576], [0.091, 2.132, 2.003], [8.659, 6.806, 5.947], [1.761, 1.124, 3.792], [11.037, 2.158, 7.823], [1.197, 8.344, 1.457], [7.7, 8.237, 8.904], [10.345, 10.746, 7.784], [4.773, 5.077, 11.0], [3.471, 6.742, 9.96], [9.662, 8.941, 5.937], [8.484, 5.917, 8.98], [6.129, 10.804, 7.196], [1.939, 6.92, 8.126], [5.908, 4.162, 6.369], [8.218, 4.304, 5.18], [7.672, 8.563, 1.415], [0.322, 10.758, 5.322], [0.639, 10.595, 1.997], [2.998, 2.394, 8.153], [6.914, 1.413, 2.679], [2.513, 1.157, 1.317], [9.488, 3.835, 2.029], [5.118, 9.828, 5.031], [9.08, 3.626, 9.761], [10.086, 8.902, 2.125], [3.47, 8.09, 6.214], [7.951, 0.93, 9.741], [1.131, 6.662, 10.508], [6.267, 5.841, 4.436], [6.03, 3.139, 4.049], [6.254, 3.502, 1.717], [9.16, 1.916, 0.721], [1.485, 0.328, 8.695], [8.978, 7.381, 10.892], [1.42, 4.579, 3.995], [2.635, 0.573, 6.26], [4.583, 1.949, 2.499], [8.299, 10.626, 2.993], [5.987, 6.544, 7.703], [2.617, 9.725, 4.375], [2.104, 4.318, 6.571], [1.073, 8.97, 6.945], [10.176, 7.792, 8.706], [4.406, 7.713, 3.718], [2.319, 6.026, 1.833], [2.719, 3.488, 1.92], [7.16, 0.338, 4.859]], "P": [[7.985, 4.563, 9.688], [9.057, 0.843, 10.667], [0.013, 0.874, 8.503], [2.126, 6.229, 9.453], [8.94, 7.382, 9.347], [3.618, 2.284, 1.345]], "Si": [[2.815, 3.948, 7.962], [1.972, 7.69, 6.673], [1.106, 6.777, 1.106], [1.112, 5.058, 5.526], [2.816, 0.827, 7.851], [6.044, 4.848, 0.961], [1.215, 1.0, 2.275], [8.736, 9.748, 1.757], [9.319, 5.473, 5.292], [5.743, 4.933, 7.731], [9.633, 5.416, 2.289], [1.87, 0.01, 4.949], [5.095, 6.27, 3.418], [6.518, 10.221, 5.734], [10.834, 9.826, 6.518], [2.576, 4.78, 2.866], [6.61, 4.308, 4.928], [6.137, 7.76, 8.768], [3.911, 8.818, 4.799]]}}, "run_times": ["melt and quench on the learned potential PET-MAD-S 1.6 (with VASP's single points, to correct its pressure), 6 runs (98 to 103 atoms): 6,171 to 9,609 s each on 4 vCPUs (AMD EPYC).", "r²SCAN+rVV10 relaxation in VASP, 6 runs (98 to 103 atoms): 312 to 1,054 s each on 16 vCPUs (AMD EPYC).", "r²SCAN response to a field in VASP, 4 runs (98 atoms): 762 to 2,089 s each on 16 vCPUs (AMD EPYC, Intel Xeon).", "r²SCAN response to a field in VASP (again, by damped steps, as the Born charges had missed their sum rule), 3 runs (98 atoms): 1,908 to 2,510 s each on 16 vCPUs (AMD EPYC).", "r²SCAN+rVV10 force constants in VASP, 4 runs (98 atoms): 414 to 795 s each on 16 vCPUs (AMD EPYC, Intel Xeon).", "r²SCAN+rVV10 elastic constants in VASP, 6 runs (98 to 103 atoms): 766 to 1,281 s each on 16 vCPUs (AMD EPYC).", "HSE06 levels in VASP, 4 runs (98 atoms): 135 to 158 s each on 16 vCPUs (AMD EPYC, Intel Xeon).", "r²SCAN optical spectrum in VASP, 4 runs (98 atoms): 509 to 790 s each on 16 vCPUs (AMD EPYC)."]}